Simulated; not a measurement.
{"formula": "LaV3O9", "space_group": "C222_1", "property": "large polarons", "method": {"name": "r²SCAN, by Fröhlich's model and Feynman's solution of it, from the band masses, the Born charges and the vibrations at Γ", "program": "dft", "known_error": "In our tests on six simple semiconductors and halides, the electrons' coupling lay within 20% of the value that follows from measurements in five (listed by Devreese, arXiv:cond-mat/0004497) and was half of it in CuCl (whose measured phonon we took from memory), and holes, edges of d or f bands and compounds of Pb, Bi or Po weren't tested."}, "notes": ["Masses are in electron masses, at the polar phonons' energy from each band edge, and α is the Fröhlich coupling. The model leaves out short-range forces, which can trap a carrier whatever its α.", "Here k is in the reciprocal vectors of the cell that is given.", "The remaining notes are on the crystal's structure and ground state.", "In our tests on thirteen oxides of pentavalent V, the gap in r²SCAN was from 13% narrower than the measured one to 30% wider, and more often wider."], "caution": "Some of these results are doubtful; see the notes after them.", "values": {"electron_frohlich_coupling": 5.43, "electron_polaron_binding_meV": 314, "electron_polaron_mass_m_e": 16, "hole_frohlich_coupling": 6.45, "hole_polaron_binding_meV": null, "hole_polaron_mass_m_e": null, "mean_longitudinal_polar_phonon_meV": 54}, "structure": {"cell": {"a": 9.054, "b": 11.967, "c": 7.758}, "sites": [["La", "4a", 0.1125, 0, 0], ["V", "4a", 0.7482, 0, 0], ["V", "8c", 0.02, 0.3226, 0.4645], ["O", "4b", 0, 0.3672, 0.25], ["O", "8c", 0.0053, 0.186, 0.4776], ["O", "8c", 0.1349, 0.3883, 0.9361], ["O", "8c", 0.1414, 0.0221, 0.6696], ["O", "8c", 0.1799, 0.3704, 0.537]], "relaxed_in": "r²SCAN", "starting_structure": "a calculated one from the Alexandria database"}, "ground_state": {"method": "r²SCAN", "program": "dft", "energy_above_hull_meV_per_atom": 34, "magnetic_order": "none"}, "notes_on_the_results": {"notes": ["ε∞ is 3.67 and ε₀ is 10.5, and 1/ε∞ − 1/ε₀, as a mean over directions, is 0.178. The longitudinal polar modes that screen most lie between 23 and 127 meV. One mean stands for them only roughly.", "Electrons, at a point near k = (0.47, 0, 0): the conductivity mass is 3.0, and α uses ⟨√m⟩² = 3.1. Summed over the polar modes, α is 5.43, and with a mean phonon of 53 meV the length √(ħ/2mω) is 4.8 Å. The polaron is bound by 314 meV, and its mass is 16. So heavy a carrier, with so short a length, may really be a small polaron, which this model doesn't describe.", "Holes, at Γ: the conductivity mass is 3.3, and α uses ⟨√m⟩² = 4.1, over 2 bands. Summed over the polar modes, α is 6.45, and with a mean phonon of 52 meV the length √(ħ/2mω) is 4.2 Å. The polaron is bound by 382 meV, and its mass is 230. With the band's anisotropy, the coupling is taken to add to the polaron's mass as α = 9.12 would in a round band. The bands' mixing, which is left out, would make the polaron heavier. By direction and band, the masses run from about 1.9 to 95 or more, so one mass stands for them only roughly. The polaron's binding and mass count as no value, since so strongly coupled a carrier may well trap itself and hop, which a large polaron's model doesn't describe.", "The lowest vibration at Γ, at 23 cm⁻¹, is too near zero to tell whether the crystal would distort.", "The remaining notes are on the crystal's structure and ground state.", "Another structure of this formula, one from the Materials Project in space group P2_1/m, lies 19 meV per atom below the crystal."]}, "run_times": {"this_property": ["r²SCAN DFPT Γ-point phonons, permittivity and Born charges with their ground state (26 atoms, 3×3×3 k-mesh, further k-points of its own for the field's response): 2.1 min on 16 vCPUs (AMD EPYC).", "r²SCAN single point with band energies, 2 runs (26 atoms, 3×3×3 k-mesh): 21 s (bands at 98 k-points) and 32 s (bands at 56 k-points) on 16 vCPUs.", "Together these used 48 vCPU-minutes."]}}